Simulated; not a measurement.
{"series": "Crystals in P4/mbm with 2 In, 4 Lu and 4 X in the primitive cell: Hall coefficients", "what_changes": "the element X, and at times its site or the structure's type", "about": "These values are gathered from the members' own records, and the series may have further members that aren't given here. A pair of members is compared in the methods that have both. The methods disagree on it if two put it in opposite orders, each by more than any stated margin, and it's otherwise too close to tell if one is within that margin. Signs are counted likewise. A percentage is null where the mean size is within the margin. Agreement between methods doesn't show that they're right.", "quantities": [{"quantity": "the mean weak-field Hall coefficient at 295 K, for equal mean free paths, in 1e-10 m³/C", "methods_and_checks": ["Plane-wave PAW DFT, on perfect crystals at zero pressure, some of which may really be disordered, or stable only at another pressure or temperature. The main method is r²SCAN. Every method takes the main one's 0 K lattice. The transport is semiclassical, and the scattering isn't calculated: all states are assumed to have equal paths. The mean is a third of the Hall tensor's trace, and is negative for electrons. Our Hall coefficients missed their lab check, which was fixed beforehand for equal paths. In 15 nonmagnetic compounds at room temperature, two of them silicides and none an aluminide, the main method's differed from the measured ones by a median 59%, with one sign wrong, and 5 of 14 elements' signs were wrong too. For equal times the compounds' differed by 57%, with no sign wrong. With the phonons' own scattering they differed by 39%, with no sign wrong, in the 14 that gave a value. Most of the measurements are of films or were read off figures, and three doubtful ones were left out. Other studies of three of our worst misses, which we looked for only afterwards, differ from those used by up to tenfold and lie nearer to ours, so these figures may overstate our errors up to twofold."], "members": [{"member": "Lu2Ni2In (P4/mbm)", "note": "In HSE06 the program warned of a possible lower state, with a gap or unpaired spins, though true metals can get that warning too. None was searched for. In r²SCAN its bands' parts of the mean Hall coefficient for equal paths nearly cancel, so unequal scattering could change even its sign.", "r²SCAN": -0.728, "PBEsol": -1.08, "LAK": -0.564, "HSE06": -0.56, "r²SCAN with spin–orbit coupling": -0.195}, {"member": "Lu2Cu2In (P4/mbm)", "note": "In HSE06 the program warned of a possible lower state, with a gap or unpaired spins, though true metals can get that warning too. None was searched for. In r²SCAN its ρλ differs 2.2-fold between directions, so a polycrystal's Hall coefficient can lie far from this mean.", "r²SCAN": 1.56, "PBEsol": 1.23, "LAK": 1.63, "HSE06": 1.38, "r²SCAN with spin–orbit coupling": 1.62}, {"member": "Lu2Pd2In (P4/mbm)", "note": "In HSE06 the program warned of a possible lower state, with a gap or unpaired spins, though true metals can get that warning too. None was searched for. In r²SCAN its bands' parts of the mean Hall coefficient for equal paths nearly cancel, so unequal scattering could change even its sign.", "r²SCAN": -1.35, "PBEsol": -0.709, "LAK": -2.9, "HSE06": -4.68, "r²SCAN with spin–orbit coupling": -1.82}, {"member": "Lu2Au2In (P4/mbm)", "note": "In HSE06 the program warned of a possible lower state, with a gap or unpaired spins, though true metals can get that warning too. None was searched for. In r²SCAN its bands' parts of the mean Hall coefficient for equal paths nearly cancel, so unequal scattering could change even its sign. In r²SCAN its ρλ differs 2.9-fold between directions, so a polycrystal's Hall coefficient can lie far from this mean. In PBEsol the Hall tensor's terms change sharply with energy, which our row of energies may not resolve, so at 295 K it may be 10% off or more.", "r²SCAN": 0.769, "PBEsol": 1.24, "LAK": 0.689, "HSE06": 0.235, "r²SCAN with spin–orbit coupling": -0.081}], "agreement": {"margin": 0.05, "all methods": {"on_each_member's_sign": {"agree": 3, "disagree": 1}, "on_each_pair's_order": {"agree": 4, "disagree": 1, "too_close_to_tell": 1}}, "PBEsol against r²SCAN": {"on_each_member's_sign": {"agree": 4, "disagree": 0}, "on_each_pair's_order": {"agree": 4, "disagree": 1, "too_close_to_tell": 1}, "mean_difference": 0.107, "mean_absolute_difference_as_percent_of_the_mean_size": 40.7, "mean_absolute_difference_in_changes_between_members_as_percent_of_their_mean_size": 37.0}, "LAK against r²SCAN": {"on_each_member's_sign": {"agree": 4, "disagree": 0}, "on_each_pair's_order": {"agree": 6, "disagree": 0}, "mean_difference": -0.349, "mean_absolute_difference_as_percent_of_the_mean_size": 42.3, "mean_absolute_difference_in_changes_between_members_as_percent_of_their_mean_size": 51.7}, "HSE06 against r²SCAN": {"on_each_member's_sign": {"agree": 4, "disagree": 0}, "on_each_pair's_order": {"agree": 6, "disagree": 0}, "mean_difference": -0.969, "mean_absolute_difference_as_percent_of_the_mean_size": 95.6, "mean_absolute_difference_in_changes_between_members_as_percent_of_their_mean_size": 106.1}, "r²SCAN with spin–orbit coupling against r²SCAN": {"on_each_member's_sign": {"agree": 3, "disagree": 1}, "on_each_pair's_order": {"agree": 6, "disagree": 0}, "mean_difference": -0.182, "mean_absolute_difference_as_percent_of_the_mean_size": 43.4, "mean_absolute_difference_in_changes_between_members_as_percent_of_their_mean_size": 45.8}}}, {"quantity": "the mean weak-field Hall coefficient at 295 K, for equal relaxation times, in 1e-10 m³/C", "methods_and_checks": ["Plane-wave PAW DFT, on perfect crystals at zero pressure, some of which may really be disordered, or stable only at another pressure or temperature. The main method is r²SCAN. Every method takes the main one's 0 K lattice. The transport is semiclassical, and the scattering isn't calculated: all states are assumed to have equal times. The mean is a third of the Hall tensor's trace, and is negative for electrons. Our Hall coefficients missed their lab check, which was fixed beforehand for equal paths. In 15 nonmagnetic compounds at room temperature, two of them silicides and none an aluminide, the main method's differed from the measured ones by a median 59%, with one sign wrong, and 5 of 14 elements' signs were wrong too. For equal times the compounds' differed by 57%, with no sign wrong. With the phonons' own scattering they differed by 39%, with no sign wrong, in the 14 that gave a value. Most of the measurements are of films or were read off figures, and three doubtful ones were left out. Other studies of three of our worst misses, which we looked for only afterwards, differ from those used by up to tenfold and lie nearer to ours, so these figures may overstate our errors up to twofold."], "members": [{"member": "Lu2Ni2In (P4/mbm)", "note": "In HSE06 the program warned of a possible lower state, with a gap or unpaired spins, though true metals can get that warning too. None was searched for. In r²SCAN its bands' parts of the mean Hall coefficient for equal paths nearly cancel, so unequal scattering could change even its sign.", "r²SCAN": -1.7, "PBEsol": -1.58, "LAK": -2.05, "HSE06": -4.2, "r²SCAN with spin–orbit coupling": -1.18}, {"member": "Lu2Cu2In (P4/mbm)", "note": "In HSE06 the program warned of a possible lower state, with a gap or unpaired spins, though true metals can get that warning too. None was searched for. In r²SCAN its ρλ differs 2.2-fold between directions, so a polycrystal's Hall coefficient can lie far from this mean.", "r²SCAN": 2.47, "PBEsol": 1.84, "LAK": 2.63, "HSE06": 1.88, "r²SCAN with spin–orbit coupling": 2.38}, {"member": "Lu2Pd2In (P4/mbm)", "note": "In HSE06 the program warned of a possible lower state, with a gap or unpaired spins, though true metals can get that warning too. None was searched for. In r²SCAN its bands' parts of the mean Hall coefficient for equal paths nearly cancel, so unequal scattering could change even its sign.", "r²SCAN": -3.48, "PBEsol": -1.82, "LAK": -6.32, "HSE06": -8.91, "r²SCAN with spin–orbit coupling": -3.82}, {"member": "Lu2Au2In (P4/mbm)", "note": "In HSE06 the program warned of a possible lower state, with a gap or unpaired spins, though true metals can get that warning too. None was searched for. In r²SCAN its bands' parts of the mean Hall coefficient for equal paths nearly cancel, so unequal scattering could change even its sign. In r²SCAN its ρλ differs 2.9-fold between directions, so a polycrystal's Hall coefficient can lie far from this mean. In PBEsol the Hall tensor's terms change sharply with energy, which our row of energies may not resolve, so at 295 K it may be 10% off or more.", "r²SCAN": 0.138, "PBEsol": 0.534, "LAK": 0.763, "HSE06": 0.052, "r²SCAN with spin–orbit coupling": -0.663}], "agreement": {"margin": 0.05, "all methods": {"on_each_member's_sign": {"agree": 3, "disagree": 1}, "on_each_pair's_order": {"agree": 6, "disagree": 0}}, "PBEsol against r²SCAN": {"on_each_member's_sign": {"agree": 4, "disagree": 0}, "on_each_pair's_order": {"agree": 6, "disagree": 0}, "mean_difference": 0.386, "mean_absolute_difference_as_percent_of_the_mean_size": 36.0, "mean_absolute_difference_in_changes_between_members_as_percent_of_their_mean_size": 36.3}, "LAK against r²SCAN": {"on_each_member's_sign": {"agree": 4, "disagree": 0}, "on_each_pair's_order": {"agree": 6, "disagree": 0}, "mean_difference": -0.601, "mean_absolute_difference_as_percent_of_the_mean_size": 51.0, "mean_absolute_difference_in_changes_between_members_as_percent_of_their_mean_size": 55.4}, "HSE06 against r²SCAN": {"on_each_member's_sign": {"agree": 4, "disagree": 0}, "on_each_pair's_order": {"agree": 6, "disagree": 0}, "mean_difference": -2.15, "mean_absolute_difference_as_percent_of_the_mean_size": 110.5, "mean_absolute_difference_in_changes_between_members_as_percent_of_their_mean_size": 91.1}, "r²SCAN with spin–orbit coupling against r²SCAN": {"on_each_member's_sign": {"agree": 3, "disagree": 1}, "on_each_pair's_order": {"agree": 6, "disagree": 0}, "mean_difference": -0.178, "mean_absolute_difference_as_percent_of_the_mean_size": 22.5, "mean_absolute_difference_in_changes_between_members_as_percent_of_their_mean_size": 21.4}}}, {"quantity": "the transverse magnetoresistance at 295 K, in 10 T and for a path of 10 nm, in %", "methods_and_checks": ["Plane-wave PAW DFT, on perfect crystals at zero pressure, some of which may really be disordered, or stable only at another pressure or temperature. The main method is r²SCAN. Every method takes the main one's 0 K lattice. The transport is semiclassical, and the scattering isn't calculated: all states are assumed to have equal paths. It's a mean over three axes at right angles, and has no lab check."], "members": [{"member": "Lu2Ni2In (P4/mbm)", "note": "In HSE06 the program warned of a possible lower state, with a gap or unpaired spins, though true metals can get that warning too. None was searched for.", "r²SCAN": 3.0, "PBEsol": 3.3, "LAK": 2.8, "HSE06": 3.1, "r²SCAN with spin–orbit coupling": 3.0}, {"member": "Lu2Cu2In (P4/mbm)", "note": "In HSE06 the program warned of a possible lower state, with a gap or unpaired spins, though true metals can get that warning too. None was searched for.", "r²SCAN": 3.2, "PBEsol": 3.4, "LAK": 3.0, "HSE06": 3.3, "r²SCAN with spin–orbit coupling": 3.9}, {"member": "Lu2Pd2In (P4/mbm)", "note": "In HSE06 the program warned of a possible lower state, with a gap or unpaired spins, though true metals can get that warning too. None was searched for.", "r²SCAN": 3.7, "PBEsol": 3.6, "LAK": 3.4, "HSE06": 3.3, "r²SCAN with spin–orbit coupling": 4.4}, {"member": "Lu2Au2In (P4/mbm)", "note": "In HSE06 the program warned of a possible lower state, with a gap or unpaired spins, though true metals can get that warning too. None was searched for.", "r²SCAN": 3.2, "PBEsol": 3.3, "LAK": 3.2, "HSE06": 3.0, "r²SCAN with spin–orbit coupling": 2.9}], "agreement": {"margin": 0.01, "all methods": {"on_each_member's_sign": {"agree": 4, "disagree": 0}, "on_each_pair's_order": {"agree": 3, "disagree": 2, "too_close_to_tell": 1}}, "PBEsol against r²SCAN": {"on_each_member's_sign": {"agree": 4, "disagree": 0}, "on_each_pair's_order": {"agree": 4, "disagree": 0, "too_close_to_tell": 2}, "mean_difference": 0.125, "mean_absolute_difference_as_percent_of_the_mean_size": 5.3, "mean_absolute_difference_in_changes_between_members_as_percent_of_their_mean_size": 61.9}, "LAK against r²SCAN": {"on_each_member's_sign": {"agree": 4, "disagree": 0}, "on_each_pair's_order": {"agree": 5, "disagree": 0, "too_close_to_tell": 1}, "mean_difference": -0.175, "mean_absolute_difference_as_percent_of_the_mean_size": 5.3, "mean_absolute_difference_in_changes_between_members_as_percent_of_their_mean_size": 42.9}, "HSE06 against r²SCAN": {"on_each_member's_sign": {"agree": 4, "disagree": 0}, "on_each_pair's_order": {"agree": 3, "disagree": 1, "too_close_to_tell": 2}, "mean_difference": -0.1, "mean_absolute_difference_as_percent_of_the_mean_size": 6.1, "mean_absolute_difference_in_changes_between_members_as_percent_of_their_mean_size": 85.7}, "r²SCAN with spin–orbit coupling against r²SCAN": {"on_each_member's_sign": {"agree": 4, "disagree": 0}, "on_each_pair's_order": {"agree": 4, "disagree": 1, "too_close_to_tell": 1}, "mean_difference": 0.275, "mean_absolute_difference_as_percent_of_the_mean_size": 13.0, "mean_absolute_difference_in_changes_between_members_as_percent_of_their_mean_size": 176.2}}}]}